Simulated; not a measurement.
{"formula": "Ce3AlVS7", "space_group": "P6_3", "property": "surface energy and band edges", "of": {"face": "(1 0 -1 1)", "terminations": ["AlS, with half a plane of S at 0.28 Å, S at 0.38 Å and Ce at 0.66 Å beneath it as cut", "S, with half a plane of S at 0.22 Å and V at 0.78 Å beneath it as cut"]}, "method": {"name": "r²SCAN on a slab", "program": "dft"}, "notes": ["The cut isn't flat, but goes round some atoms.", "The slab's two sides differ, so its energy and stress are their means, and any pair of numbers is in the order of the terminations.", "The slab is bare and stoichiometric. A learned potential (PET-OMat) chose its cut.", "The remaining notes are on the crystal's structure and ground state.", "r²SCAN leaves the 4f electron of trivalent Ce at the Fermi level, which can make an insulator a metal. A partly filled 4f shell has several states in r²SCAN, and a calculation can end in one that is up to 0.1 eV per atom above the lowest.", "r²SCAN can choose the wrong magnetic order, or give one to a crystal that really has none."], "caution": "Some of these results are doubtful; see the notes after them.", "values": {"mean_surface_energy_J_per_m2": null, "ionisation_energy_eV": null, "electron_affinity_eV": null}, "structure": {"cell": {"a": 10.044, "c": 6.147}, "sites": [["Ce", "6c", 0.1476, 0.3757, 0], ["Al", "2b", "1/3", "2/3", 0.4222], ["V", "2a", 0, 0, 0.3179], ["S", "2b", "1/3", "2/3", 0.7843], ["S", "6c", 0.0928, 0.2293, 0.5703], ["S", "6c", 0.0981, 0.5768, 0.2774]], "relaxed_in": "r²SCAN", "starting_structure": "a calculated one from the Materials Project", "slab": {"atoms": 96, "thickness_A": 20.1, "surface_cell": {"a": 10.04, "b": 11.78, "gamma": 64.8}}}, "ground_state": {"method": "r²SCAN", "program": "dft", "energy_above_hull_meV_per_atom": 0, "magnetic_order": "antiferromagnetic", "kind_of_order_is_decided_in_this_method": false}, "notes_on_the_results": {"notes": ["Those differ slightly, which adds to the error of any difference between the runs, and can by itself fail a check.", "As cut, the slab has an electric field inside, from a polar cut or from charge that passes between its sides, and it wasn't relaxed. Another termination of this face needn't have one. Such a field tilts a slab's levels, and makes its energy depend on its thickness. So its figures are unreliable, and none is given as a value.", "The cut breaks 7.5 Ce–S (2.88 to 3.06 Å), 2.8 V–S (2.52 to 2.54 Å) and 1.9 Al–S (2.23 Å) bonds per nm², besides 4.7 Ce–S (3.73 Å), 1.9 Ce–V (3.48 Å) and 0.9 V–V (3.07 Å) contacts, for the two new faces together.", "The remaining notes are on the crystal's structure and ground state.", "The magnetic order is undecided, since the lowest states are too close to rank with confidence.", "Beside the open 4f shell of trivalent Ce, the gap in r²SCAN usually opens at the 4f levels, and one of this size was typically a third of HSE06's in our tests."], "on_the_method": {"known_error": "None applies, since it gives no value."}}, "run_times": {"this_property": ["The learned potential PET-OMat, first guess at the structure, which DFT may not use (24 atoms): 11 s on 4 vCPUs (AMD EPYC).", "The learned potential PET-OMat, screening and relaxations of candidate slabs, 4 runs: from 1.9 min (at most 96 atoms, 1 face) to 7.3 min (at most 96 atoms, 12 faces) on 16 vCPUs (AMD EPYC), summing to 15 min.", "r²SCAN relaxation in a fixed cell, 4 runs (spin-polarised, cell with vacuum): from 7.6 min (48 atoms, 12 k-points, 8 steps) to 27 min (72 atoms, 6 k-points, 22 steps) on 16 vCPUs (AMD EPYC), summing to 75 min.", "r²SCAN relaxation in a fixed cell (96 atoms, 16 k-points, spin-polarised, cell with vacuum, 7 steps): 31 min on 32 vCPUs (AMD EPYC).", "r²SCAN single point, 9 runs (spin-polarised): from 98 s (48 atoms, 6 k-points, cell with vacuum) to 26 min (96 atoms, 9 k-points, cell with vacuum) on 16 vCPUs (AMD EPYC), summing to 91 min.", "r²SCAN single point, 2 runs (96 atoms, 30 k-points, spin-polarised, cell with vacuum): 29 to 30 min each on 32 vCPUs (AMD EPYC).", "r²SCAN single point with band energies (72 atoms, 15 k-points, bands at 17 k-points, spin-polarised, cell with vacuum): 12 min on 16 vCPUs (AMD EPYC).", "HSE06 single point with band energies (24 atoms, 16 k-points, bands at 2 k-points, spin-polarised): 31 min on 16 vCPUs (AMD EPYC).", "r²SCAN single point with band energies (24 atoms, 16 k-points, bands at 1 k-point, spin-polarised): 13 min on 4 vCPUs (AMD EPYC).", "r²SCAN single point with band energies (24 atoms, 36 k-points, bands at 1 k-point, spin-polarised): 9.5 min on 16 vCPUs (AMD EPYC).", "HSE06 single point, with its SCF unconverged, 2 runs (48 atoms, 6 k-points, spin-polarised, cell with vacuum): 26 to 30 min each on 16 vCPUs (AMD EPYC).", "r²SCAN single point, with its SCF unconverged (72 atoms, 9 k-points, spin-polarised, cell with vacuum): 26 min on 16 vCPUs (AMD EPYC).", "r²SCAN single point, unfinished, 2 runs (spin-polarised, cell with vacuum): 5.0 h (72 atoms, 9 k-points) and 5.0 h (96 atoms, 30 k-points) on 32 vCPUs (AMD EPYC).", "Together these used 453 vCPU-hours.", "These runs were for 4 cuts of its faces together."]}}